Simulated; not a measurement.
{"formula": "Mn2TeI8", "space_group": "C2/m", "property": "Bader charges", "method": {"name": "r²SCAN+U+rVV10 (U = 1.7 eV on Mn), with Bader's analysis of the density", "program": "our DFT code", "known_error": "In our tests on over 100 crystals, our DFT code's and VASP's mean charges of an element differed by 0.01 e in the median, and by about 0.3 e at most, in perchlorates, where our DFT code's match a calculation with all the electrons."}, "notes": ["Sites are numbered by element in the order of the structure's list, and are given only where an element's atoms differ by 0.05 e or more.", "A Bader charge is not an oxidation state: in a salt it's usually smaller, and in an alloy it also counts how the atoms share the space.", "Our own script averages the atoms' charges, and gives any maximum of the density on a bond between two like atoms of a non-metal or metalloid to those atoms.", "The values leave out spin–orbit coupling.", "The remaining notes are on the crystal's structure and ground state.", "In our tests on five chlorides and bromides, the gap in r²SCAN with a U was up to 1.5 eV too narrow.", "With spin–orbit coupling a gap in r²SCAN+U+rVV10 is usually too narrow, so it needn't be nearer the real one than the gap without.", "r²SCAN+U+rVV10 can choose the wrong magnetic order, or give one to a crystal that really has none."], "caution": "The crystal's structure or ground state is in some doubt; see the notes after the results.", "structure": {"cell": {"a": 15.029, "b": 8.338, "c": 7.108, "beta": 90.79}, "sites": [["Mn", "4i", 0.1673, 0, 0.4262], ["Te", "2a", 0, 0, 0], ["I", "4i", 0.1765, 0, 0.8113], ["I", "4i", 0.3362, 0, 0.3344], ["I", "8j", 0.0741, 0.2498, 0.2581]], "relaxed_in": "r²SCAN+U+rVV10 (U = 1.7 eV on Mn)", "starting_structure": "a calculated one from the Alexandria database"}, "values": {"mean_charges_e": {"Mn": 1.16, "Te": 0.83, "I": -0.39}, "charges_of_unlike_sites_e": {"I1": -0.35, "I2": -0.54, "I3": -0.34}, "mean_basin_volumes_Å3": {"Mn": 16.3, "Te": 24.0, "I": 48.3}}, "ground_state": {"method": "r²SCAN+U+rVV10", "program": "our DFT code", "energy_above_hull_meV_per_atom": 83, "magnetic_order": "antiferromagnetic"}, "notes_on_the_results": {"notes": ["The remaining notes are on the crystal's structure and ground state.", "The crystal's relaxation moved far from the starting structure.", "The ground state's band edges weren't searched for again with spin–orbit coupling, so its gap with that may be too wide."]}, "run_times": {"this_property": ["Our DFT code, r²SCAN+U+rVV10 single point with Bader charges (22 atoms, 45 k-points, spin-polarised): 1.7 min on 16 vCPUs (Intel Xeon)."]}}